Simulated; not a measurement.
{"formula": "Ru4Al3B2", "space_group": "P4/mmm", "property": "electric field gradients and quadrupole couplings", "method": {"name": "r²SCAN", "program": "dft", "known_error": "In our tests on 74 crystals, 83 quadrupole couplings of various elements lay typically 10% from the measured ones, and within 25% four times in five, though small ones can be far off."}, "notes": ["The gradients are for atoms at rest. Vzz is the tensor's principal value of largest size. A coupling is the size of eQVzz/h, for the isotope's tabulated quadrupole moment Q (Stone, IAEA, INDC(NDS)-0833, 2021). A site's number counts its element's sites in the structure's order."], "values": {"sites": {"Ru1": {"Vzz_1e21_V_per_m2": null}, "Ru2": {"Vzz_1e21_V_per_m2": 4.5, "asymmetry": 0.35, "isotope": "101Ru", "quadrupole_coupling_size_MHz": 50.1, "highest_NQR_line_MHz": 14.7}, "Al1": {"Vzz_1e21_V_per_m2": 0.05, "asymmetry": 0.0, "Vzz_axis": "along c", "isotope": "27Al", "quadrupole_coupling_size_MHz": 0.175, "highest_NQR_line_MHz": 0.053}, "Al2": {"Vzz_1e21_V_per_m2": 0.26, "asymmetry": 0.0, "Vzz_axis": "along c", "isotope": "27Al", "quadrupole_coupling_size_MHz": 0.93, "highest_NQR_line_MHz": 0.279}, "Al3": {"Vzz_1e21_V_per_m2": -0.41, "asymmetry": 0.77, "Vzz_axis": "at right angles to c (towards a neighbouring Al)", "isotope": "27Al", "quadrupole_coupling_size_MHz": 1.45, "highest_NQR_line_MHz": 0.399}, "B": {"Vzz_1e21_V_per_m2": 0.47, "asymmetry": 0.72, "isotope": "11B", "quadrupole_coupling_size_MHz": 0.46, "highest_NQR_line_MHz": 0.249}}}, "structure": {"cell": {"a": 8.483, "c": 2.926}, "sites": [["Ru", "4j", 0.3239, 0.3239, 0], ["Ru", "4l", 0.2551, 0, 0], ["Al", "1b", 0, 0, 0.5], ["Al", "1d", 0.5, 0.5, 0.5], ["Al", "4o", 0.1536, 0.5, 0.5], ["B", "4k", 0.1941, 0.1941, 0.5]], "relaxed_in": "r²SCAN", "starting_structure": "a calculated one from the Materials Project"}, "ground_state": {"method": "r²SCAN", "program": "dft", "energy_above_hull_meV_per_atom": 0, "magnetic_order": "none"}, "notes_on_the_results": {"notes": ["In 10²¹ V/m², Vzz comes out as −1.14 (asymmetry 0.62) at Ru1. That isn't given as a value, since it changes much with the k-points.", "By Löwdin's projections, Al1's p orbital along the axis of Vzz holds 0.69 electrons, and the two across it 0.63 each on average; Al2's p orbital along the axis of Vzz holds 0.72 electrons, and the two across it 0.74 each on average; Al3's p orbital along the axis of Vzz holds 0.72 electrons, and the two across it 0.68 each on average. These counts move charge from anions to cations, so they compare only between sites with like neighbours, and to about 0.03 electron. In our tests an imbalance of under 0.2 electron followed the gradient poorly.", "At Ru2 and B, a coarser mesh of k-points may change the gradient by up to a quarter, or by 0.04 × 10²¹ V/m² where it is small."]}, "run_times": {"this_property": ["r²SCAN single point with electric field gradients (18 atoms, 936 k-points): 12 s on 16 vCPUs (AMD EPYC).", "r²SCAN single point with electric field gradients (18 atoms, 396 k-points): 18 s on 4 vCPUs (AMD EPYC).", "r²SCAN single point (18 atoms, 384 k-points): 26 s on 4 vCPUs (AMD EPYC).", "Together these used 6.1 vCPU-minutes."]}}